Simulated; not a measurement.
{"formula": "Ag3IrF6", "space_group": "P2_1/c", "property": "spin–orbit splittings at the band edges", "method": {"name": "r²SCAN with spin–orbit coupling", "program": "dft", "known_error": "In our tests on 11 semiconductors with no atom heavier than tellurium, r²SCAN's split-off energies were typically 5% under the measured ones (in Carrier and Wei, arXiv:cond-mat/0403409), while its gaps are usually too narrow, and its spin splittings have had only one test against measurement (Sakano et al., arXiv:1205.3005)."}, "notes": ["The bands, and so the gap, were made self-consistent with spin–orbit coupling, with no atom moved.", "The crystal has an inversion, which with time reversal keeps every level twofold, so no band's spins are split.", "Coordinates of k are in the reciprocal axes of the conventional cell.", "The remaining notes are on the crystal's structure and ground state.", "The ground state's two gaps alone don't show whether spin–orbit coupling has inverted the bands.", "r²SCAN puts Cu's and Ag's filled d levels too high, so such a compound's gap is typically 1 to 2 eV too narrow, and can close.", "With spin–orbit coupling a gap in r²SCAN is usually too narrow, unless the bands are inverted, so it needn't be nearer the real one than the gap without."], "caution": "Some of these results are doubtful; see the notes after them.", "values": {"r²SCAN_gap_without_the_coupling_eV": 0.56, "r²SCAN_gap_with_the_coupling_eV": 0.26, "valence_top_at": "near k = (0.08, 0.03, 0.06)", "conduction_bottom_at": "Γ", "valence_spin_splitting_meV": 0, "valence_spin_splitting_coefficient_α_eV_Å": 0, "conduction_spin_splitting_meV": 0, "conduction_spin_splitting_coefficient_α_eV_Å": 0}, "structure": {"cell": {"a": 5.814, "b": 6.18, "c": 9.292, "beta": 121.28}, "sites": [["Ag", "2a", 0, 0, 0], ["Ag", "4e", 0.2051, 0.0749, 0.7459], ["Ir", "2d", 0.5, 0, 0.5], ["F", "4e", 0.165, 0.1617, 0.4493], ["F", "4e", 0.2568, 0.7389, 0.4172], ["F", "4e", 0.4104, 0.062, 0.2634]], "relaxed_in": "r²SCAN", "starting_structure": "a calculated one from the Alexandria database"}, "ground_state": {"method": "r²SCAN", "program": "dft", "energy_above_hull_meV_per_atom": 13, "magnetic_order": "none"}, "notes_on_the_results": {"notes": ["Without the coupling, the valence edge at Γ has three levels within 95 meV. With it, the second pair of levels there lies 58 meV lower than the first, and the third 590 meV lower. The closest fit to one threefold level has a split-off energy of 556 meV. That doesn't count as a value, since without the coupling another level lies only 55 meV beyond them, and may be among those pairs.", "Without the coupling, the conduction edge isn't a threefold level that lies clear of the other bands, so it gets no split-off energy."]}, "run_times": {"this_property": ["r²SCAN+SOC single point with band energies (20 atoms, 60 k-points, with a search for the band edges over many further k-points): 28 s on 16 vCPUs (AMD EPYC)."]}}